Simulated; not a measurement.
{"formula": "Cu2SiSeS2", "space_group": "Imm2", "property": "quasiparticle band gap", "method": {"name": "G₀W₀ from r²SCAN with the DFT code's correction for the incomplete basis, without phonons or spin–orbit coupling, but for the values that name the coupling", "program": "The DFT code, with the basis correction from", "known_error": "In our tests on 40 compounds of Cu, G₀W₀ from r²SCAN with the basis correction and the self-energy's diagonal alone missed 26 measured band gaps by 0.3 eV on average (by 14% in the median) and by 0.8 at worst, and was too wide in 6 and too narrow in 20. It lay from 0.19 eV below to 0.78 eV above the 14 measured optical gaps, which excitons can lower, and differed from them by 7% in the median. Spin–orbit coupling was included in those tests."}, "notes": ["For the gap with spin–orbit coupling, each band edge is moved as the coupling moves it in r²SCAN.", "Coordinates of k are in the reciprocal axes of the conventional cell."], "caution": "Some of these results are doubtful; see the notes after them.", "structure": {"cell": {"a": 3.745, "b": 11.056, "c": 5.371}, "sites": [["Cu", "4d", 0, 0.3252, 0], ["Si", "2a", 0, 0, 0.0602], ["Se", "2b", 0, 0.5, 0.2856], ["S", "4d", 0, 0.1631, 0.2632]], "relaxed_in": "r²SCAN", "starting_structure": "a calculated one, made by putting other elements into a structure from the Materials Project or the Crystallography Open Database and relaxing it with the learned potential PET-OMat"}, "values": {"band_gap_eV": 1.38, "gap_type": "indirect, but nearly direct", "valence_top_at": "Γ", "conduction_bottom_at": "near k = (0, 1, 0.25)", "least_direct_gap_eV": 1.42, "least_direct_gap_at": "Γ", "numerical_error_eV": 0.25, "quasiparticle_weight_at_valence_top": 0.71, "quasiparticle_weight_at_conduction_bottom": 0.77, "gap_between_the_same_states_in_r²SCAN_eV": 0.53, "gap_between_the_same_states_with_bare_exchange_eV": 8.8, "band_gap_with_spin_orbit_eV": 1.38, "least_direct_gap_with_spin_orbit_eV": 1.42}, "ground_state": {"method": "r²SCAN", "program": "dft", "energy_above_hull_meV_per_atom": 5, "band_gap_eV": 0.5, "magnetic_order": "none"}, "notes_on_the_results": {"notes": ["Other k-points, in another valley or along a flat band, lie so near an edge in energy that whether the gap is direct is too close to tell. Taken at face value, the valence band is 0.01 eV lower at a point near k = (0, 0.5, 0) than at Γ, and the conduction band is 0.04 eV higher at Γ than at a point near k = (0, 1, 0.25).", "In r²SCAN the valence-band top is at the zone-boundary point k = (0, 1, 0), where G₀W₀'s band is too near its own top to tell which is higher.", "On 135 k-points, with the screening and the empty bands cut off at 100 eV, G₀W₀'s gap is an unconverged 0.88 eV between the final edge states. Extrapolating the mesh, from 72 and 135 points, changes that by +0.05 eV. The DFT code's own correction for the incomplete basis, taken from two further runs on that finer mesh, one without it and one with it and with the program's own choice of bands and screening cutoff, changes it by +0.45 eV. An edge lies between the mesh's points, where the correction is interpolated. The numerical error is about ±0.25 eV, mostly from the basis. The basis's share of that error isn't measured for this crystal, but is taken as 40% of the correction, and at least 0.25 eV.", "The compact d levels of Cu converge very slowly with the basis in GW, so where they form a band edge, the gap rests on the DFT code's correction for that basis, and may be off by a few tenths of an eV.", "Spin–orbit coupling changes r²SCAN's gap by under 0.02 eV.", "As is usual, this G₀W₀ takes only the self-energy's diagonal, and linearises the quasiparticle equation. The weights Z are from the runs without the basis correction.", "The DFT code gives the quasiparticle levels and their correction for the basis, and our own scripts extrapolate them in k-points and interpolate them onto a denser mesh of k-points."]}, "run_times": {"this_property": ["G₀W₀@r²SCAN quasiparticle energies with their ground state (6 atoms, 72 k-points, 287 bands, 100 eV screening cutoff): 71 s on 4 vCPUs (AMD EPYC).", "G₀W₀@r²SCAN quasiparticle energies with their ground state (6 atoms, 135 k-points, 287 bands, 100 eV screening cutoff): 20 s on 16 vCPUs (AMD EPYC).", "r²SCAN single point with band energies, 2 runs (6 atoms, 192 k-points): 12 s (bands at 3 k-points) and 14 s (bands at 44 k-points) on 4 vCPUs (AMD EPYC).", "G₀W₀@r²SCAN quasiparticle energies without the basis correction, with their ground state (6 atoms, 135 k-points, 287 bands, 100 eV screening cutoff): 3.9 min on 4 vCPUs (Intel Xeon).", "G₀W₀@r²SCAN quasiparticle energies with the basis correction, with their ground state (6 atoms, 135 k-points, 190 bands, 100 eV screening cutoff): 4.2 min on 4 vCPUs (Intel Xeon).", "r²SCAN+SOC single point with band energies (6 atoms, 128 k-points, with a search for the band edges over many further k-points): 12 s on 16 vCPUs (AMD EPYC).", "Together these used 48 vCPU-minutes."]}}